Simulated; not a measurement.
{"title": "Si₂H₆(g) → SiH₃* + SiH₃*, at the two atoms of one dimer (bare Ge and bare Ge) on otherwise H-covered Si(001)-2×1", "sort": "dissociative adsorption", "process": "epitaxy on Si from the vapour, or its doping, pretreatment or contamination", "equation": "Si₂H₆(g) → SiH₃* + SiH₃*", "surface": "H-covered Si(001)-2×1: rows of dimers, eight to a cell. Each dangling bond bears H, except at the reacting site. The site is the two atoms of one dimer (Ge and Ge), which are bare. What it costs to uncover a site isn't counted. In the equation, * marks a group on the surface.", "molecules": ["disilane"], "series": [{"series": "dissociative adsorption, as the site's atoms change (reaction: Si₂H₆(g) → SiH₃* + SiH₃*; crystal: Si; face: (001)-2×1; cover of the other sites: H; site: the two atoms of one dimer)", "what_changes": "the site's atoms", "here": "at the two atoms of one dimer (bare Ge and bare Ge)"}, {"series": "dissociative adsorption, as the reaction changes (crystal: Si; face: (001)-2×1; cover of the other sites: H; at the two atoms of one dimer (bare Ge and bare Ge))", "what_changes": "the reaction", "here": "Si₂H₆(g) → SiH₃* + SiH₃*"}, {"series": "dissociative adsorption, as the crystal changes (reaction: Si₂H₆(g) → SiH₃* + SiH₃*; face: (001)-2×1; cover of the other sites: H; strain: that of growth on Si; at the two atoms of one dimer (bare Ge and bare Ge))", "what_changes": "the crystal", "here": "Si"}, {"series": "dissociative adsorption, as the face changes (reaction: Si₂H₆(g) → SiH₃* + SiH₃*; crystal: Si; cover of the other sites: H; site's atoms: Ge and Ge)", "what_changes": "the face", "here": "(001)-2×1, at the two atoms of one dimer (bare Ge and bare Ge)"}, {"series": "dissociative adsorption, as the site changes (reaction: Si₂H₆(g) → SiH₃* + SiH₃*; crystal: Si; face: (001)-2×1; cover of the other sites: H; site's atoms: Ge and Ge)", "what_changes": "the site", "here": "at the two atoms of one dimer (bare Ge and bare Ge)"}], "method": {"slab": "The slab has 7 atomic layers, and was built at the bulk's r²SCAN+rVV10 lattice constants. Its lowest two layers are held, as is the underside's ending of H. The top's reconstruction and cover were chosen, and weren't tested against others. For this record DFT relaxed all but the 64 held atoms of the slab's 158 (Ge₂Si₁₁₀H₄₆), in a periodic cell of 15.37 by 15.37 Å at 90° (2.36 nm²) that is 27.5 Å high.", "dft": "Plane-wave PAW DFT in our DFT code, with a cutoff of 510 eV (around which the plane waves fade out), the single k-point (0.25, 0.25), Gaussian smearing of 0.02 eV and a dipole correction. Each gas is one molecule in a box, at the same cutoff. Structures were converged on r²SCAN+rVV10's own forces, to 0.03 eV/Å unless a doubt says otherwise, by our optimiser, in which a learned potential only chooses the next point. Each energy is then a single point with a search for lower electronic states, magnetic ones included. The values in HSE06-D3(BJ), rev-vdW-DF2, RPBE and ωB97M-V are such single points on r²SCAN+rVV10's structures, and not those methods' own minima or saddles. RPBE has no dispersion term, so can put a state that dispersion binds, as it does a large adsorbed molecule, far too high.", "search": "Paths were searched with the potential PET-MAD (PET-MAD-S 1.6, learned from r²SCAN without spin), with D3(BJ) added. From 2 choices of reacting atoms it relaxed 138 poses with the bonds half made, tried to climb from 23 of them to saddles, and drove the bonds from 10 other starts, and found 16 paths, repeats included. 2 of the lowest paths were then tried in DFT. The record gives one that runs downhill from the gas if there is one, and otherwise the lowest, preferring those without side reactions. Each saddle has a negative curvature in DFT, and was followed down on both sides. A lower path, or another reaction altogether, may exist. Any barrier between the gas and the path's start wasn't searched for in DFT.", "zero_point_terms": "They are harmonic, from the vibrations of 14 atoms at and around the reacting bonds, with all the others held. Each is for r²SCAN+rVV10's own states, and needn't suit a method whose value is between others.", "warnings": "The optimiser's points go through the program's interface for dynamics, which can warn of a trajectory's energy whenever the search jumps to an unrelated structure. A real change of electronic state at a given structure shows against its single point, and is then listed as a doubt."}, "known_errors": ["This sort of step missed our check against measurements. Against 3 measured activation energies of hydrides' and HCl's sticking on Si(001) and Ge(001), with zero-point terms added and the lowest of our mechanisms for each, r²SCAN+rVV10 was off by 0.33 eV on average (98% of their mean size), and too low in each. On the same structures the error was 0.26 eV (77%) in HSE06-D3(BJ), 0.21 eV (62%) in rev-vdW-DF2, 0.19 eV (57%) in RPBE. An apparent activation energy of sticking is only a rough measure of the saddle's energy from the gas.", "In 94 random steps of this kind, a second search with two to four times the tries found a path more than 0.1 eV lower, or one with no barrier, in 6, where barriers averaged 1.0 eV. Six slower ones hadn't ended, and neither search can find a mechanism that wasn't among its routes.", "On our structures, mostly of non-metals, VASP's single points repeated 133 of r²SCAN+rVV10's barriers to 0.008 eV on average (1% of their mean size), and 159 reaction energies to 0.012 eV (1%). A finer k-mesh moved such values by under 0.01 eV on average (under 1%), and by 0.17 eV at most.", "Energies are electronic ones, extrapolated to no smearing, with no zero-point, thermal or entropy terms and no spin–orbit coupling. They hold for this slab and coverage, and the slab's size wasn't varied for this case."], "reacting_bonds": {"site_and_mechanism": "SiH₃ goes to a surface Ge atom and SiH₃ to the other", "bonds_to_form": ["Si159–Ge11", "Si160–Ge12"], "bonds_to_break": ["Si159–Si160"]}, "outcome": "One saddle was found on the path.", "values": [{"quantity": "barrier", "definition": "The energy of the saddle less that of the path's start.", "eV": {"r²SCAN+rVV10": 0.82, "HSE06-D3(BJ)": 0.84, "rev-vdW-DF2": 0.88, "RPBE": 0.94, "ωB97M-V": 1.0}, "agreement": "The slab's 4 methods with dispersion span 0.18 eV, or 22% of r²SCAN+rVV10's value.", "zero_point_term_to_add_eV": {"r²SCAN+rVV10": -0.06}}, {"quantity": "saddle's energy from the gas", "definition": "The energy of the saddle less that of the reactants apart. It's negative where the saddle lies below the gas's level.", "eV": {"r²SCAN+rVV10": 0.39, "HSE06-D3(BJ)": 0.25, "rev-vdW-DF2": 0.5, "RPBE": 1.11, "ωB97M-V": 0.46}, "agreement": "The slab's 4 methods with dispersion agree on the sign, and span 0.25 eV, or 64% of r²SCAN+rVV10's value. RPBE, without dispersion, has the same sign as r²SCAN+rVV10.", "zero_point_term_to_add_eV": {"r²SCAN+rVV10": -0.04}}, {"quantity": "reverse barrier", "definition": "The energy of the saddle less that of the path's end.", "eV": {"r²SCAN+rVV10": 2.64, "HSE06-D3(BJ)": 2.69, "rev-vdW-DF2": 2.45, "RPBE": 2.44, "ωB97M-V": 2.88}, "agreement": "The slab's 4 methods with dispersion span 0.43 eV, or 16% of r²SCAN+rVV10's value.", "zero_point_term_to_add_eV": {"r²SCAN+rVV10": -0.08}}, {"quantity": "largest rise", "definition": "Each method's own largest rise from one state to a later one, between the reactants and the products, among the states that it calculated. In r²SCAN+rVV10 it's from the path's start to the saddle.", "eV": {"r²SCAN+rVV10": 0.82, "HSE06-D3(BJ)": 0.84, "rev-vdW-DF2": 0.88, "RPBE": 1.11, "ωB97M-V": 1.0}, "agreement": "The slab's 4 methods with dispersion span 0.18 eV, or 22% of r²SCAN+rVV10's value.", "zero_point_term_to_add_eV": {"r²SCAN+rVV10": -0.06}}, {"quantity": "adsorption energy", "definition": "The energy of the path's start less that of the reactants apart. It's negative where the gas binds, before it reacts. Only places near the reacting sites were searched.", "eV": {"r²SCAN+rVV10": -0.43, "HSE06-D3(BJ)": -0.58, "rev-vdW-DF2": -0.39, "RPBE": 0.17, "ωB97M-V": -0.54}, "agreement": "The slab's 4 methods with dispersion agree on the sign, and span 0.19 eV, or 44% of r²SCAN+rVV10's value. RPBE, without dispersion, has the opposite sign to r²SCAN+rVV10.", "zero_point_term_to_add_eV": {"r²SCAN+rVV10": 0.03}}, {"quantity": "reaction energy", "definition": "The energy of the path's end less that of the reactants apart. It's negative where the step releases energy. The product is the minimum in which this path ends, and may not be the lowest.", "eV": {"r²SCAN+rVV10": -2.25, "HSE06-D3(BJ)": -2.44, "rev-vdW-DF2": -1.96, "RPBE": -1.33, "ωB97M-V": -2.42}, "agreement": "The slab's 4 methods with dispersion agree on the sign, and span 0.48 eV, or 21% of r²SCAN+rVV10's value. RPBE, without dispersion, has the same sign as r²SCAN+rVV10.", "zero_point_term_to_add_eV": {"r²SCAN+rVV10": 0.04}}], "rate_constants": {"about": "log₁₀ of rates in s⁻¹ over one saddle at one site, by harmonic transition-state theory. Each takes its method's energies, and r²SCAN+rVV10's quantum vibrations of the atoms that the zero-point terms cover, with those under 50 cm⁻¹ raised to that. The spread is that of the methods with dispersion. It isn't the whole error, since tunnelling, other paths, anharmonic motion and the other atoms' entropy are left out. None is given where a barrier is too low for the theory, or from a molecule that the method binds by under 3kT. They haven't been checked against measurements, and aren't rates of growth or etching.", "tables": [{"of": "From the gas over the saddle. It's for a free site and an ideal gas at 1 Torr, and holds while adsorbed molecules mostly desorb again. None is given where they would mostly fill the site.", "rates": [{"celsius": 400, "log10_per_second": {"r²SCAN+rVV10": -1.3, "HSE06-D3(BJ)": -0.2, "rev-vdW-DF2": -2.1, "RPBE": -6.6, "ωB97M-V": -1.8}, "spread_in_decades": 1.9}, {"celsius": 600, "log10_per_second": {"r²SCAN+rVV10": -0.5, "HSE06-D3(BJ)": 0.3, "rev-vdW-DF2": -1.1, "RPBE": -4.6, "ωB97M-V": -0.9}, "spread_in_decades": 1.4}, {"celsius": 800, "log10_per_second": {"r²SCAN+rVV10": 0.0, "HSE06-D3(BJ)": 0.7, "rev-vdW-DF2": -0.5, "RPBE": -3.3, "ωB97M-V": -0.3}, "spread_in_decades": 1.2}, {"celsius": 1000, "log10_per_second": {"r²SCAN+rVV10": 0.4, "HSE06-D3(BJ)": 1.0, "rev-vdW-DF2": 0.0, "RPBE": -2.4, "ωB97M-V": 0.1}, "spread_in_decades": 1.0}]}, {"of": "From the path's start over the saddle. The molecule can desorb instead, so this doesn't rank gases by how readily they react.", "rates": [{"celsius": 400, "log10_per_second": {"r²SCAN+rVV10": 6.4, "HSE06-D3(BJ)": 6.3, "rev-vdW-DF2": 5.9, "RPBE": null, "ωB97M-V": 5.0}, "spread_in_decades": 1.4}, {"celsius": 600, "log10_per_second": {"r²SCAN+rVV10": 7.7, "HSE06-D3(BJ)": 7.6, "rev-vdW-DF2": 7.3, "RPBE": null, "ωB97M-V": 6.7}, "spread_in_decades": 1.0}, {"celsius": 800, "log10_per_second": {"r²SCAN+rVV10": 8.5, "HSE06-D3(BJ)": 8.5, "rev-vdW-DF2": 8.2, "RPBE": null, "ωB97M-V": 7.7}, "spread_in_decades": 0.8}, {"celsius": 1000, "log10_per_second": {"r²SCAN+rVV10": 9.1, "HSE06-D3(BJ)": 9.0, "rev-vdW-DF2": 8.9, "RPBE": null, "ωB97M-V": 8.4}, "spread_in_decades": 0.7}]}, {"of": "Backwards from the path's end over the saddle.", "rates": [{"celsius": 400, "log10_per_second": {"r²SCAN+rVV10": -7.3, "HSE06-D3(BJ)": -7.7, "rev-vdW-DF2": -5.9, "RPBE": -5.8, "ωB97M-V": -9.1}, "spread_in_decades": 3.2}, {"celsius": 600, "log10_per_second": {"r²SCAN+rVV10": -2.9, "HSE06-D3(BJ)": -3.2, "rev-vdW-DF2": -1.8, "RPBE": -1.7, "ωB97M-V": -4.3}, "spread_in_decades": 2.5}, {"celsius": 800, "log10_per_second": {"r²SCAN+rVV10": -0.1, "HSE06-D3(BJ)": -0.3, "rev-vdW-DF2": 0.8, "RPBE": 0.9, "ωB97M-V": -1.2}, "spread_in_decades": 2.0}, {"celsius": 1000, "log10_per_second": {"r²SCAN+rVV10": 1.8, "HSE06-D3(BJ)": 1.6, "rev-vdW-DF2": 2.6, "RPBE": 2.6, "ωB97M-V": 0.9}, "spread_in_decades": 1.7}]}]}, "states": {"about": "All of these are r²SCAN+rVV10's, unless a key names another method. An atom's number is its place in the cell, and a bonded neighbour is any atom within about 1.3 times the sum of the covalent radii, which at a saddle can be a mere contact. Energies count from the surface before the step, with any arriving gas far away. An imaginary wavenumber is from DFT's curvature along a direction that the optimiser's model gave, so its size is a lower limit. Stiff vibrations are the harmonic ones above 1300 cm⁻¹, of the atoms around the reacting bonds alone. Bader's charges are left out where their basins were doubtful, and on a slab with covalent bonds between like atoms, where their signs can mislead. Löwdin's are on another scale, and are too positive by the electrons that their orbitals miss, as their mean shows. A slab's gap and edges are those of the whole thin slab at its k-points, surface states and underside included, so they aren't the material's own. Those points omit Γ, so they can overstate even the slab's gap, and serve only to compare states. Where a molecule has no bound empty level, its LUMO is a state of its box. The dipole is the whole cell's, and is positive where its positive end is on top.", "in_order": [{"state": "the surface before the step", "is": "a minimum", "bonded_neighbours_Å": {"Ge11": "Si23 2.38, Si27 2.38, Ge12 2.48", "Ge12": "Si24 2.47, Si28 2.47, Ge11 2.48"}, "loewdin_charges_e": {"Ge11": 0.19, "Ge12": -0.16, "mean of all atoms": 0.04}, "gap_eV": {"r²SCAN+rVV10": 1.22, "HSE06-D3(BJ)": 1.64}, "band_edges_from_the_vacuum_eV": {"r²SCAN+rVV10": {"highest_filled": -5.28, "lowest_empty": -4.06}, "HSE06-D3(BJ)": {"highest_filled": -5.48, "lowest_empty": -3.83}}, "dipole_e_Å": 0.16}, {"state": "the arriving gas", "is": "a molecule of Si₂H₆", "lengths_Å": {"Si159–Si160": 2.34}, "stiff_vibrations_per_cm": [2209, 2214, 2215, 2216, 2224, 2225], "bonded_neighbours_Å": {"Si159": "H164 1.48, H165 1.48, H166 1.48, Si160 2.34", "Si160": "H163 1.48, H162 1.48, H161 1.48, Si159 2.34"}, "loewdin_charges_e": {"Si159": 0.4, "Si160": 0.4, "mean of all atoms": 0.05}, "homo_lumo_gap_eV": {"r²SCAN+rVV10": 7.19, "HSE06-D3(BJ)": 7.45}}, {"state": "the path's start", "is": "a minimum", "energy_eV": -0.43, "lengths_Å": {"Si159–Ge11": 3.11, "Si160–Ge12": 3.79, "Si159–Si160": 2.34}, "stiff_vibrations_per_cm": [1868, 2196, 2204, 2236, 2246, 2250], "bonded_neighbours_Å": {"Ge11": "H164 1.96, Si27 2.39, Si23 2.39, Ge12 2.52", "Ge12": "Si28 2.46, Si24 2.46, Ge11 2.52", "Si159": "H166 1.48, H165 1.49, H164 1.54, Si160 2.34", "Si160": "H162 1.48, H163 1.48, H161 1.49, Si159 2.34"}, "loewdin_charges_e": {"Ge11": 0.17, "Ge12": -0.21, "Si159": 0.46, "Si160": 0.41, "mean of all atoms": 0.04}, "gap_eV": {"r²SCAN+rVV10": 1.59, "HSE06-D3(BJ)": 2.02}, "dipole_e_Å": 0.47, "other_bonds_since_the_reactants": "Ge11–H164 formed"}, {"state": "the saddle", "is": "a saddle", "energy_eV": 0.39, "lengths_Å": {"Si159–Ge11": 2.94, "Si160–Ge12": 2.57, "Si159–Si160": 2.51}, "angles_deg": {"Si160–Si159–Ge11": 96, "Si159–Si160–Ge12": 80}, "imaginary_wavenumber_per_cm": 214, "stiff_vibrations_per_cm": [1483, 1966, 2032, 2076, 2147, 2195], "bonded_neighbours_Å": {"Ge11": "H164 1.74, Si27 2.38, Si23 2.38, Si159 2.94, Ge12 2.48", "Ge12": "Si28 2.41, Si24 2.42, Si160 2.57, Ge11 2.48", "Si159": "H166 1.50, H165 1.51, H164 1.65, Si160 2.51, Ge11 2.94", "Si160": "H162 1.49, H161 1.51, H163 1.52, Si159 2.51, Ge12 2.57"}, "loewdin_charges_e": {"Ge11": 0.13, "Ge12": -0.11, "Si159": 0.34, "Si160": 0.41, "mean of all atoms": 0.04}, "gap_eV": {"r²SCAN+rVV10": 1.36, "HSE06-D3(BJ)": 1.79}, "dipole_e_Å": 0.03, "other_bonds_since_the_reactants": "Ge11–H164 formed"}, {"state": "the path's end", "is": "a minimum", "energy_eV": -2.25, "lengths_Å": {"Si159–Ge11": 2.37, "Si160–Ge12": 2.37, "Si159–Si160": 4.15}, "stiff_vibrations_per_cm": [2201, 2205, 2214, 2216, 2220, 2221], "bonded_neighbours_Å": {"Ge11": "Si159 2.37, Si27 2.39, Si23 2.40, Ge12 2.50", "Ge12": "Si160 2.37, Si24 2.39, Si28 2.40, Ge11 2.50", "Si159": "H164 1.48, H165 1.48, H166 1.49, Ge11 2.37", "Si160": "H161 1.48, H163 1.49, H162 1.49, Ge12 2.37"}, "loewdin_charges_e": {"Ge11": -0.07, "Ge12": -0.07, "Si159": 0.43, "Si160": 0.43, "mean of all atoms": 0.04}, "gap_eV": {"r²SCAN+rVV10": 1.99, "HSE06-D3(BJ)": 2.44}, "dipole_e_Å": 0.23}]}, "structures": {"about": "Positions in Å of the reacting groups and the atoms that hold them, with the vacuum along +z. The slab is periodic in its plane, so two bonded atoms may be printed a cell apart. The minima and saddles are r²SCAN+rVV10's.", "the path's start": "Ge11 8.67 7.69 14.74; Ge12 11.10 7.69 15.40; Si23 7.78 5.70 13.74; Si24 11.43 5.83 13.82; Si27 7.78 9.67 13.74; Si28 11.42 9.55 13.82; Si159 8.21 8.09 17.79; Si160 9.64 6.46 18.69; H161 8.96 5.87 19.87; H162 9.89 5.41 17.68; H163 10.91 7.08 19.12; H164 7.69 7.59 16.43; H165 6.96 8.29 18.56; H166 8.84 9.41 17.53", "the saddle": "Ge11 8.49 7.69 14.82; Ge12 10.95 7.68 15.16; Si23 7.78 5.68 13.75; Si24 11.44 5.76 13.78; Si27 7.77 9.69 13.76; Si28 11.43 9.61 13.79; Si159 8.92 8.06 17.70; Si160 11.34 7.40 17.68; H161 11.32 8.18 18.98; H162 11.21 5.94 17.97; H163 12.81 7.59 17.38; H164 7.97 7.50 16.46; H165 7.84 8.03 18.76; H166 8.93 9.50 17.28", "the path's end": "Ge11 8.36 7.69 15.04; Ge12 10.86 7.69 15.04; Si23 7.79 5.74 13.76; Si24 11.42 5.74 13.76; Si27 7.80 9.63 13.76; Si28 11.43 9.63 13.76; Si159 7.53 7.75 17.26; Si160 11.68 7.64 17.27; H161 11.45 8.94 17.93; H162 10.97 6.58 18.03; H163 13.14 7.34 17.27; H164 7.75 6.44 17.93; H165 6.08 8.05 17.26; H166 8.25 8.80 18.03"}, "run_times": ["relaxations with the learned potential PET-MAD and D3(BJ) (158 atoms): 49 s on 8 vCPUs (AMD EPYC).", "search for the step's paths with the learned potential PET-MAD and D3(BJ) (166 atoms): 3,825 s on 16 vCPUs (Intel Xeon).", "r²SCAN+rVV10 relaxation in our DFT code, with the learned potential PET-MAD choosing the steps, 4 runs (158 to 166 atoms): 65 to 125 s each on 16 vCPUs (AMD EPYC).", "r²SCAN+rVV10 single point in our DFT code, with a search for lower electronic states, 7 runs (158 to 166 atoms): 95 to 134 s each on 16 vCPUs (AMD EPYC).", "r²SCAN+rVV10 relaxation of a molecule in our DFT code, with the learned potential PET-MAD choosing the steps (8 atoms): 16 s on 8 vCPUs (AMD EPYC).", "r²SCAN+rVV10 single point of a molecule in our DFT code, with a search for lower electronic states (8 atoms): 25 s on 8 vCPUs (AMD EPYC).", "r²SCAN+rVV10 search for saddles and their ends in our DFT code, with the learned potential PET-MAD choosing the steps (166 atoms): 636 s on 16 vCPUs (AMD EPYC).", "rev-vdW-DF2 single point of a molecule in our DFT code, with a search for lower electronic states (8 atoms): 11 s on 8 vCPUs (AMD EPYC).", "RPBE single point of a molecule in our DFT code, with a search for lower electronic states (8 atoms): 6 s on 8 vCPUs (AMD EPYC).", "HSE06-D3(BJ) single point of a molecule in our DFT code, with a search for lower electronic states (8 atoms): 13 s on 8 vCPUs (AMD EPYC).", "ωB97M-V single point of a molecule in our DFT code, with a search for lower electronic states (8 atoms): 54 s on 8 vCPUs (AMD EPYC).", "rev-vdW-DF2 single point in our DFT code, with a search for lower electronic states (158 atoms): 64 s on 16 vCPUs (AMD EPYC).", "RPBE single point in our DFT code, with a search for lower electronic states (158 atoms): 59 s on 16 vCPUs (AMD EPYC).", "HSE06-D3(BJ) single point in our DFT code, with a search for lower electronic states (158 atoms): 24 s on one H200.", "ωB97M-V single point in our DFT code, with a search for lower electronic states (158 atoms): 78 s on one H200.", "rev-vdW-DF2 single points on 3 structures in our DFT code, with a search for lower electronic states (166 atoms): 187 s on 16 vCPUs (AMD EPYC).", "RPBE single points on 3 structures in our DFT code, with a search for lower electronic states (166 atoms): 153 s on 16 vCPUs (AMD EPYC).", "HSE06-D3(BJ) single points on 3 structures in our DFT code, with a search for lower electronic states (166 atoms): 67 s on one H200.", "ωB97M-V single points on 3 structures in our DFT code, with a search for lower electronic states (166 atoms): 237 s on one H200.", "r²SCAN+rVV10 force constants by finite differences in our DFT code, 4 runs (158 to 166 atoms): 391 to 1,131 s each on 16 vCPUs (AMD EPYC).", "r²SCAN+rVV10 force constants by finite differences in our DFT code (8 atoms): 80 s on 8 vCPUs (AMD EPYC)."]}